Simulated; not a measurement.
{"formula": "MgSc2HfS6", "space_group": "R3", "property": "spin–orbit splittings at the band edges", "method": {"name": "r²SCAN with spin–orbit coupling", "program": "dft", "known_error": "In our tests on 11 semiconductors with no atom heavier than tellurium, r²SCAN's split-off energies were typically 5% under the measured ones (in Carrier and Wei, arXiv:cond-mat/0403409), while its gaps are usually too narrow, and its spin splittings have had only one test against measurement (Sakano et al., arXiv:1205.3005)."}, "notes": ["The bands, and so the gap, were made self-consistent with spin–orbit coupling, with no atom moved.", "Coordinates of k are in the reciprocal axes of the conventional cell.", "The remaining notes are on the crystal's structure and ground state.", "The gap in r²SCAN is typically 20 to 30% too narrow, by our tests."], "structure": {"cell": {"a": 6.434, "c": 17.585}, "sites": [["Mg", "3a", 0, 0, 0], ["Sc", "3a", 0, 0, 0.195], ["Sc", "3a", 0, 0, 0.6977], ["Hf", "3a", 0, 0, 0.5061], ["S", "9b", 0.009, 0.3179, 0.1008], ["S", "9b", 0.0296, 0.6725, 0.2673]], "relaxed_in": "r²SCAN", "starting_structure": "a calculated one from the Alexandria database"}, "values": {"r²SCAN_gap_without_the_coupling_eV": 2.04, "r²SCAN_gap_with_the_coupling_eV": 2.01, "valence_top_at": "Γ", "conduction_bottom_at": "near k = (0.04, 0.47, 0.92)", "valence_split_off_energy_eV": 0.12, "valence_spin_splitting_meV": 0, "valence_spin_splitting_coefficient_α_eV_Å": 0.06, "conduction_spin_splitting_meV": 8, "conduction_spin_splitting_coefficient_α_eV_Å": 0.08}, "ground_state": {"method": "r²SCAN", "program": "dft", "energy_above_hull_meV_per_atom": 51, "magnetic_order": "none"}, "notes_on_the_results": {"notes": ["Without the coupling, the valence edge at Γ has three levels within 69 meV. With it, the second pair of levels there lies 55 meV lower than the first, and the third 155 meV lower. That fits one threefold level which the crystal field has split, with a split-off energy of 117 meV, though the levels' orbitals weren't examined.", "Without the coupling, the conduction edge isn't a threefold level that lies clear of the other bands, so it gets no split-off energy.", "Spins at the valence edge: the band's two branches lie within 1 meV of each other. Near Γ they part by 2αk, with a linear coefficient α of 0.06 eV Å across [0 0 1] and under 0.05 along it. The spins mix Rashba's pattern with a radial one. Their component along any one axis makes up at most 48% of their squared length, with each direction of k weighted by its splitting squared. Rashba's pattern makes up 44% of the spins' squared length, with the same weights.", "Spins at the conduction edge: the band's two branches lie 8.4 meV apart. The edge lies 0.052 Å⁻¹ from the zone-boundary point k = (0, 0.5, 1), where time reversal makes them meet, and 2.1 meV lower than the band there. Near that point they part by 2αk, with a linear coefficient α of 0.08 eV Å roughly along [3 −2 −2], under 0.05 roughly along [2 3 0], and next to nothing at right angles to both. The spins mix Rashba's pattern with a radial one. Their component along any one axis makes up at most 76% of their squared length, with each direction of k weighted by its splitting squared. The points that are equivalent to it, or nearly, have other axes, and over them all the share is 73%. Rashba's pattern makes up 27% of the spins' squared length, with the same weights."]}, "run_times": {"this_property": ["r²SCAN+SOC single point with band energies (10 atoms, 4×4×4 k-mesh, with a search for the band edges over many further k-points): 33 s on 16 vCPUs (AMD EPYC)."]}}